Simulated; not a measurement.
{"formula": "Ta4Ir5Ga", "space_group": "Pmmm", "property": "electric field gradients and quadrupole couplings", "method": {"name": "r²SCAN", "program": "dft", "known_error": "These runs use's own PAW data, which differ from the ground state's."}, "notes": ["The gradients are for atoms at rest. Vzz is the tensor's principal value of largest size. A coupling is the size of eQVzz/h, for the isotope's tabulated quadrupole moment Q (Stone, IAEA, INDC(NDS)-0833, 2021). A site's number counts its element's sites in the structure's order.", "Spin–orbit coupling is left out, which can move the gradients at and beside Ta and Ir. In our tests it moved some heavy elements' by next to nothing, and Bi's in Bi₂Se₃ by over half."], "caution": "Some of these results are doubtful; see the notes after them.", "structure": {"cell": {"a": 2.861, "b": 3.777, "c": 14.381}, "sites": [["Ta", "2q", 0, 0, 0.0998], ["Ta", "2q", 0, 0, 0.3042], ["Ir", "1f", 0.5, 0.5, 0], ["Ir", "2t", 0.5, 0.5, 0.2013], ["Ir", "2t", 0.5, 0.5, 0.4041], ["Ga", "1c", 0, 0, 0.5]], "relaxed_in": "r²SCAN", "starting_structure": "a calculated one from the Alexandria database"}, "values": {"sites": {"Ta1": {"Vzz_1e21_V_per_m2": 4.11, "asymmetry": 0.28, "isotope": "181Ta", "quadrupole_coupling_size_MHz": 315, "highest_NQR_line_MHz": 67.1}, "Ta2": {"Vzz_1e21_V_per_m2": 4.34, "asymmetry": 0.64, "isotope": "181Ta", "quadrupole_coupling_size_MHz": 333, "highest_NQR_line_MHz": 68.2}, "Ir1": {"Vzz_1e21_V_per_m2": 6.37, "asymmetry": 0.74, "Vzz_axis": "along c (towards a neighbouring Ir)", "isotope": "191Ir", "quadrupole_coupling_size_MHz": 126, "highest_NQR_line_MHz": 68.4}, "Ir2": {"Vzz_1e21_V_per_m2": 3.4, "asymmetry": 0.87, "Vzz_axis": "along c (towards a neighbouring Ir)", "isotope": "191Ir", "quadrupole_coupling_size_MHz": 67.0, "highest_NQR_line_MHz": 37.5}, "Ir3": {"Vzz_1e21_V_per_m2": 16.6, "asymmetry": 0.19, "Vzz_axis": "along b", "isotope": "191Ir", "quadrupole_coupling_size_MHz": 328, "highest_NQR_line_MHz": 165}, "Ga": {"Vzz_1e21_V_per_m2": 5.87, "asymmetry": 0.58, "isotope": "69Ga", "quadrupole_coupling_size_MHz": 24.3, "highest_NQR_line_MHz": 12.8}}}, "ground_state": {"method": "r²SCAN", "program": "dft", "energy_above_hull_meV_per_atom": 56, "magnetic_order": "none"}, "notes_on_the_results": {"notes": ["At Ir1, a coarser mesh of k-points changes the gradient by 5%.", "At Ir2, a coarser mesh of k-points changes the gradient by 8%.", "By Löwdin's projections in the DFT code, Ir1's d orbitals hold 7.90 electrons, and dxy + dx²−y² − (dxz + dyz)/2 − dz² is +0.02, with z along the axis of Vzz; Ir2's d orbitals hold 7.92 electrons, and dxy + dx²−y² − (dxz + dyz)/2 − dz² is 0.00, with z along the axis of Vzz; Ir3's d orbitals hold 7.99 electrons, and dxy + dx²−y² − (dxz + dyz)/2 − dz² is −0.01, with z along the axis of Vzz. These counts move charge from anions to cations, so they compare only between sites with like neighbours, and to about 0.03 electron. A positive imbalance makes Vzz more positive, but uneven p orbitals, which aren't counted, often outweigh it.", "The gradient at Ir1, Ir2 and Ir3 is less sure than the known error says.", "At Ta1, Ta2 and Ga, a coarser mesh of k-points may change the gradient by up to a quarter, or by 0.04 × 10²¹ V/m² where it is small.", "Where the asymmetry is near 1, Vzz's sign and axis say little."]}, "run_times": {"this_property": ["r²SCAN single point with electric field gradients (10 atoms, 2,400 k-points): 4.6 min on 4 vCPUs (Intel Xeon).", "r²SCAN single point with electric field gradients on a coarser k-mesh as a check (10 atoms, 1,152 k-points): 2.6 min on 4 vCPUs (Intel Xeon).", "r²SCAN single point (10 atoms, 594 k-points): 46 s on 4 vCPUs (AMD EPYC).", "Together these used 32 vCPU-minutes."]}}